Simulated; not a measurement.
{"formula": "Hg3MnS2F6", "space_group": "P-3m1", "property": "band gap", "method": {"name": "HSE06, without phonons or spin–orbit coupling, but for the values that name the coupling", "program": "dft", "known_error": "In our tests on 44 magnetic insulators of 3d metals, HSE06 missed the measured gap, mostly an edge of absorption, by 0.7 eV on average, and was usually too wide."}, "notes": ["The least direct gap is taken within one spin.", "Excitations within a partly filled d shell can absorb light far below this gap.", "That is with the moments along c, and is only an estimate, since a magnet's band edges may be other states in the two methods.", "The remaining notes are on the crystal's structure and ground state.", "r²SCAN+U+rVV10 can choose the wrong magnetic order, or give one to a crystal that really has none."], "caution": "The crystal's structure or ground state is in some doubt; see the notes after the results.", "values": {"band_gap_eV": 4.27, "gap_type": "indirect", "valence_top_at": "M", "conduction_bottom_at": "Γ", "least_direct_gap_eV": 4.58, "least_direct_gap_at": "Γ", "band_gap_with_spin_orbit_eV": 4.22, "sizes_of_the_largest_moments_within_atomic_spheres_μB": {"Mn": 2.54}}, "structure": {"cell": {"a": 7.409, "c": 4.459}, "sites": [["Hg", "3e", 0.5, 0, 0], ["Mn", "1b", 0, 0, 0.5], ["S", "2d", "1/3", "2/3", 0.2255], ["F", "6i", 0.1168, 0.8832, 0.2721]], "relaxed_in": "r²SCAN+U+rVV10 (U = 1.7 eV on Mn)", "starting_structure": "a calculated one, made by putting other elements into a structure from the Materials Project or the Crystallography Open Database and relaxing it with the learned potential PET-OMat"}, "ground_state": {"method": "r²SCAN+U+rVV10", "program": "dft", "energy_above_hull_meV_per_atom": 50, "band_gap_eV": 3.28, "band_gap_with_spin_orbit_eV": 3.23, "magnetic_order": "ferromagnetic", "kind_of_order_is_decided_in_this_method": false}, "notes_on_the_results": {"notes": ["Both edges belong to the minority spin.", "The gap with spin–orbit coupling is HSE06's, less the 0.05 eV that the coupling takes from the gap in r²SCAN+U+rVV10 on this structure.", "The remaining notes are on the crystal's structure and ground state.", "The magnetic order is undecided, since the lowest states are too close to rank with confidence.", "The gap depends on the order: in r²SCAN+U+rVV10 and on the same k-points, another state, with opposed spins and no net moment, has a gap that is 0.13 eV wider."]}, "run_times": {"this_property": ["HSE06 single point with band energies (12 atoms, 36 k-points, bands at 5 k-points, spin-polarised): 65 s on 16 vCPUs (Intel Xeon)."]}}